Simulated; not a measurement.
{"formula": "Pd3P2S8", "space_group": "P-3m1", "property": "surface energy and band edges", "of": {"face": "(0 0 0 1)", "termination": "S, with P at 1.91 Å beneath it as cut"}, "method": {"name": "r²SCAN+rVV10 on a slab, with HSE06 for the band edges that are marked so", "program": "dft", "known_error": "In our tests on ten faces, ionisation energies were on average 0.4 eV off in HSE06 and 0.8 in r²SCAN, and up to 1.1 and 1.7 too low (MgO), and seven faces' affinities 0.3 and 0.4 eV off on average, and up to 0.9 and 1.2; the surface energy is untested."}, "notes": ["Layers, chains or molecules can stay where the learned potential left them, with forces under the limit, so the outer atoms' moves are unsure.", "The cut isn't flat, but goes round some atoms.", "The cut breaks no bond between nearest neighbours.", "The slab is bare and stoichiometric. A learned potential (PET-OMat) chose its cut and starting positions, from which r²SCAN+rVV10 relaxed it, with its middle held. A reconstruction may have been missed.", "The remaining notes are on the crystal's structure and ground state.", "The gap in r²SCAN+rVV10 is typically 20 to 30% too narrow, by our tests."], "values": {"surface_energy_J_per_m2": 0.2, "cleavage_energy_meV_per_A2": 24.8, "ionisation_energy_eV": 6.54, "electron_affinity_eV": 4.85, "ionisation_energy_hse06_eV": 7.16, "electron_affinity_hse06_eV": 4.57, "gap_at_face_eV": 1.69, "tensile_surface_stress_averaged_over_directions_N_per_m": 0.1, "outer_atoms_move_out_from_slab_middle_A": {"S": 0.0}}, "structure": {"cell": {"a": 6.882, "c": 7.242}, "sites": [["Pd", "3e", 0.5, 0, 0], ["P", "2d", "1/3", "2/3", 0.3333], ["S", "2d", "1/3", "2/3", 0.5972], ["S", "6i", 0.1794, 0.8206, 0.1872]], "relaxed_in": "r²SCAN+rVV10", "starting_structure": "a measured one from the Crystallography Open Database", "slab": {"atoms": 39, "thickness_A": 21.7, "surface_cell": {"a": 6.88, "b": 6.88, "gamma": 120.0}}}, "ground_state": {"method": "r²SCAN+rVV10", "program": "dft", "energy_above_hull_meV_per_atom": 0, "magnetic_order": "none"}, "run_times": {"this_property": ["The learned potential PET-OMat, first guess at the structure, which DFT may not use (13 atoms): 14 s on 4 vCPUs (AMD EPYC).", "The learned potential PET-OMat, screening and relaxations of candidate slabs (at most 128 atoms, 12 faces): 5.7 min on 16 vCPUs (AMD EPYC).", "r²SCAN+rVV10 relaxation in a fixed cell, 2 runs (9 k-points, cell with vacuum): 17 s (39 atoms, 4 steps) and 18 s (26 atoms, 7 steps) on 16 vCPUs (AMD EPYC).", "r²SCAN+rVV10 single point, 3 runs: from 8 s (13 atoms, 36 k-points) to 18 s (26 atoms, 9 k-points, cell with vacuum) on 4 vCPUs (AMD EPYC), summing to 42 s.", "r²SCAN+rVV10 single point (39 atoms, 9 k-points, cell with vacuum): 11 s on 16 vCPUs (AMD EPYC).", "r²SCAN+rVV10 single point with band energies (39 atoms, 9 k-points, bands at 7 k-points, cell with vacuum): 10 s on 16 vCPUs (AMD EPYC).", "r²SCAN+rVV10 single point with band energies, 2 runs (13 atoms, bands at 1 k-point): 8 s (3×3×3 k-mesh) and 10 s (48 k-points) on 4 vCPUs (AMD EPYC).", "HSE06 single point with band energies (13 atoms, 48 k-points, bands at 1 k-point): 53 s on 16 vCPUs (Intel Xeon).", "HSE06 single point (26 atoms, 4 k-points, cell with vacuum): 16 s on 16 vCPUs (AMD EPYC).", "Together these used 2.2 vCPU-hours."]}}